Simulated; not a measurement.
{"formula": "LuAu4", "space_group": "I4/m", "property": "relaxed structure and formation energy", "method": {"name": "r²SCAN", "program": "dft", "known_error": "On alloys and other crystals with few anions or none in our tests, it missed measured formation enthalpies by 0.05 eV per atom and volumes by 1.5% on average. Its competing phases and elements may have used one too. Put on one zero, their energies agreed within 0.13 meV per atom in nine of ten, but about one magnetic run in fifty ended in another state."}, "notes": ["A learned potential took the relaxation's first steps, and DFT finished it. No distortion of lower symmetry was looked for, except any that an order of spins or orbitals brings, so the crystal may be unstable against one.", "The values with spin–orbit coupling rest on a further run, with no atom moved. All the others leave it out.", "The hull is built from a list of measured and predicted phases of these elements, in the same method. Most of those were relaxed by a learned potential and then loosely by DFT, which in a few left the potential's cell as it was.", "In our tests the cohesive energies of 22 transition metals missed by 0.4 eV per atom on average, and a compound carries its elements' errors in proportion.", "The states at the Fermi level are averaged over about 0.1 eV.", "The formation energy is relative to hcp Lu (ferromagnetic in r²SCAN, unlike the real metal; the moments lower it by about 25 meV per atom) and fcc Au.", "Our list of phases has no other structure of this formula, so none was compared."], "structure": {"cell": {"a": 6.706, "c": 4.122}, "sites": [["Lu", "2a", 0, 0, 0], ["Au", "8h", 0.2, 0.3985, 0]], "relaxed_in": "r²SCAN", "before_relaxation": {"source": "a calculated one from the Materials Project", "space_group": "I4/m", "cell": {"a": 6.686, "c": 4.133}, "sites": [["Lu", "2a", 0, 0, 0], ["Au", "8h", 0.2001, 0.3988, 0]]}}, "values": {"formation_energy_eV_per_atom": -0.618, "energy_above_hull_meV_per_atom": 0, "cohesive_energy_eV_per_atom": 4.22, "band_gap_eV": 0.0, "states_at_fermi_level_per_eV_per_atom": 0.27, "unenhanced_sommerfeld_coefficient_mJ_per_K2_per_mol_of_atoms": 0.64, "density_g_per_cm3": 17.25, "volume_Å3_per_atom": 18.54, "magnetic_order": "none", "formation_energy_with_spin_orbit_eV_per_atom": -0.627, "band_gap_with_spin_orbit_eV": 0.0, "states_at_fermi_level_with_spin_orbit_per_eV_per_atom": 0.27, "dimensions_of_bonding": 3, "is_polar": false, "nearest_neighbours_Å": {"Au–Au": 2.94, "Lu–Au": 2.96}, "neighbours": {"Lu": "12 Au (8 at 2.96 and 4 at 2.99 Å) [cuboctahedron]", "Au": "9 Au at 2.94 to 3.01 Å and 3 Lu (2 at 2.96 and 1 at 2.99 Å) [cuboctahedron]"}, "lowest_mixture_of_other_formulas": [{"formula": "LuAu3", "space_group": "Pmmn", "share_of_atoms": 0.8, "formation_energy_eV_per_atom": -0.738, "structure_is_from": "the Materials Project"}, {"formula": "Au", "share_of_atoms": 0.2}], "energy_above_that_mixture_meV_per_atom": -27}, "notes_on_the_results": {"notes": ["The relaxed crystal is itself among the listed phases, one from the Materials Project, and the Materials Project or the COD lists a sample in its space group.", "No lower state came from starting with parallel spins."]}, "run_times": {"relaxation_and_ground_state": ["r²SCAN single point, 5 runs (5 atoms): from 9 s (96 k-points, spin-polarised) to 18 s (1,215 k-points) on 4 vCPUs (AMD EPYC), summing to 58 s.", "r²SCAN relaxation (5 atoms, 384 k-points, 6 steps): 14 s on 4 vCPUs (AMD EPYC).", "r²SCAN single point with band energies (5 atoms, 500 k-points, bands at 366 k-points): 17 s on 4 vCPUs (AMD EPYC).", "r²SCAN single point with density of states (5 atoms, 7×7×7 k-mesh, 14×14×14 k-mesh for the density of states): 13 s on 4 vCPUs (AMD EPYC).", "r²SCAN+SOC single point with density of states (5 atoms, 7×7×7 k-mesh, 14×14×14 k-mesh for the density of states): 25 s on 16 vCPUs (AMD EPYC).", "Together these used 13 vCPU-minutes."]}}